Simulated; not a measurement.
{"formula": "Sc5TeSe5", "space_group": "C2/m", "property": "relaxed structure and formation energy", "method": {"name": "r²SCAN", "program": "dft", "known_error": "On compounds other than oxides and halides in our tests, it missed measured formation enthalpies by 0.06 eV per atom and volumes by 1.6% on average. Its competing phases and elements may have used one too. Put on one zero, their energies agreed within 0.13 meV per atom in nine of ten, but about one magnetic run in fifty ended in another state."}, "notes": ["A learned potential took the relaxation's first steps, and DFT finished it. No distortion of lower symmetry was looked for, except any that an order of spins or orbitals brings, so the crystal may be unstable against one.", "The values with spin–orbit coupling rest on a further run, with no atom moved. All the others leave it out.", "The hull is built from a list of measured and predicted phases of these elements, in the same method. Most of those were relaxed by a learned potential and then loosely by DFT, which in a few left the potential's cell as it was.", "In our tests the cohesive energies of 22 transition metals missed by 0.4 eV per atom on average, and a compound carries its elements' errors in proportion.", "The states at the Fermi level are averaged over about 0.1 eV.", "A label such as Sc1 counts that element's sites, in the structure's order.", "Our list of phases has no other structure of this formula, so none was compared."], "values": {"formation_energy_eV_per_atom": -1.786, "energy_above_hull_meV_per_atom": 70, "cohesive_energy_eV_per_atom": 4.97, "band_gap_eV": 0.0, "states_at_fermi_level_per_eV_per_atom": 0.46, "unenhanced_sommerfeld_coefficient_mJ_per_K2_per_mol_of_atoms": 1.09, "density_g_per_cm3": 4.92, "volume_Å3_per_atom": 22.94, "magnetic_order": "none", "formation_energy_with_spin_orbit_eV_per_atom": -1.783, "band_gap_with_spin_orbit_eV": 0.0, "states_at_fermi_level_with_spin_orbit_per_eV_per_atom": 0.46, "dimensions_of_bonding": 3, "is_polar": false, "nearest_neighbours_Å": {"Sc–Se": 2.66, "Sc–Te": 2.77}, "neighbours": {"Sc1": "4 Se (2 at 2.74 and 2 at 2.77 Å) and 2 Te at 2.77 Å [ScSe₄Te₂ octahedron]", "Sc2 and Sc3": "5 Se at 2.66 to 2.79 Å and 1 Te at 2.85 to 2.90 Å [ScSe₅Te octahedron, angles 85 to 95°]", "Te": "6 Sc (2 at 2.77, 2 at 2.85 and 2 at 2.90 Å)", "Se1": "4 Sc (2 at 2.67 and 2 at 2.69 Å)", "Se2": "5 Sc at 2.66 to 2.78 Å", "Se3": "5 Sc (1 at 2.77, 3 at 2.78 and 1 at 2.79 Å)"}, "shortest_distances_of_other_pairs_Å": {"Sc–Sc": 3.62}, "lowest_mixture_of_other_formulas": [{"formula": "Sc5Se6", "space_group": "C2/m", "share_of_atoms": 0.833, "formation_energy_eV_per_atom": -1.941, "structure_is_from": "Alexandria"}, {"formula": "Sc5Te6", "space_group": "P-3m1", "share_of_atoms": 0.167, "formation_energy_eV_per_atom": -1.433, "structure_is_by_analogy": true}], "energy_above_that_mixture_meV_per_atom": 70}, "structure": {"cell": {"a": 12.274, "b": 5.544, "c": 7.8, "beta": 108.07}, "sites": [["Sc", "2a", 0, 0, 0], ["Sc", "4i", 0.3288, 0, 0.6474], ["Sc", "4i", 0.3326, 0, 0.1849], ["Te", "2b", 0, 0.5, 0], ["Se", "2d", 0, 0.5, 0.5], ["Se", "4i", 0.1613, 0, 0.3335], ["Se", "4i", 0.1724, 0, 0.8406]], "relaxed_in": "r²SCAN", "before_relaxation": {"source": "a calculated one from the Alexandria database", "space_group": "C2/m", "cell": {"a": 12.276, "b": 5.565, "c": 7.811, "beta": 107.99}, "sites": [["Sc", "2a", 0, 0, 0], ["Sc", "4i", 0.3281, 0, 0.6475], ["Sc", "4i", 0.3312, 0, 0.1845], ["Te", "2b", 0, 0.5, 0], ["Se", "2d", 0, 0.5, 0.5], ["Se", "4i", 0.1593, 0, 0.3347], ["Se", "4i", 0.1718, 0, 0.8398]]}}, "notes_on_the_results": {"notes": ["Through its 2 Te and 4 Se, Sc1 shares edges with 10 Sc, and corners with 6 Sc (Sc–Se/Te–Sc 174 to 180°). Through its 1 Te and 5 Se, Sc2 shares edges with 9 Sc, and corners with 6 Sc (Sc–Se/Te–Sc 173 to 180°). Through its 1 Te and 5 Se, Sc3 shares edges with 10 Sc, and corners with 4 Sc (Sc–Se/Te–Sc 172 to 180°).", "The formation energy is relative to hcp Sc (ferromagnetic in r²SCAN, unlike the real metal; the moments lower that metal by about 40 meV per Sc atom), trigonal Te and trigonal Se.", "No lower state came from starting with parallel or opposed spins."]}, "run_times": {"relaxation_and_ground_state": ["The learned potential PET-MAD, first guess at the structure, which DFT may not use (11 atoms): 20 s on 4 vCPUs (AMD EPYC).", "r²SCAN single point, 3 runs (11 atoms): from 20 s (162 k-points, light settings) to 25 s (180 k-points, light settings) on 4 vCPUs (AMD EPYC), summing to 66 s.", "r²SCAN single point, 11 runs: from 9 s (11 atoms, 162 k-points, spin-polarised, light settings) to 24 s (22 atoms, 120 k-points, spin-polarised, light settings) on 16 vCPUs (AMD EPYC), summing to 2.7 min.", "r²SCAN relaxation (11 atoms, 180 k-points, 5 steps): 13 s on 16 vCPUs (AMD EPYC).", "r²SCAN single point with band energies (11 atoms, 200 k-points, bands at 282 k-points): 20 s on 16 vCPUs (AMD EPYC).", "r²SCAN single point with density of states (11 atoms, 72 k-points, 576-point k-mesh for the density of states): 19 s on 16 vCPUs (AMD EPYC).", "r²SCAN+SOC single point with density of states (11 atoms, 72 k-points, 576-point k-mesh for the density of states): 51 s on 16 vCPUs (AMD EPYC).", "Together these used 77 vCPU-minutes."]}}